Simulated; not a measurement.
{"title": "A matched pair for the selective deposition of Mo: MoCl₅, with SiMe₃(NMe₂) as the inhibitor, on TiSi₂(001) and on SiO₂", "precursor": "MoCl₅ [molybdenum pentachloride]", "inhibitor": "SiMe₃(NMe₂) [(dimethylamino)trimethylsilane]", "co-reactant": "H₂ [hydrogen]", "series": ["Selective deposition: MoCl₅ [molybdenum pentachloride], after SiMe₃(NMe₂) [(dimethylamino)trimethylsilane], on two surfaces. The first is each member in turn, and the second is amorphous SiO₂ with 4.1 OH per nm²", "Selective deposition: MoCl₅ [molybdenum pentachloride], after each inhibitor, on two surfaces. The first is bare C54-TiSi₂(001), and the second is amorphous SiO₂ with 4.1 OH per nm²"], "method": "Plane-wave PAW DFT, on periodic slabs. Learned potentials quenched any glass and proposed the poses and paths, and r²SCAN+rVV10 refined the lowest, so it gives the structures, bond lengths and charges. The other functionals' energies are single points on those structures, with hybrids only where the slab has a gap. A lower pose or path may exist, and only a few sorts of first reaction were searched. On a layer those were up to three sorts at what is left of the surface, and one attack on the inhibitor.", "known_errors": "Such calculations failed our test of whether they predict a measured selectivity. A kinetic rule, which we fixed beforehand, turned their energies into a call of growth on one surface, on the other, or with no selectivity. It was right for 22 of 50 published cases (44%), where always saying “no selectivity” is right for 25. Of the 25 selective cases it got 6 and had 3 backwards, and it called 9 of the other 25 selective. Where all the functionals agreed it was right for 19 of 38. On 24 further cases it got 11, as does that same guess. This tests the slabs, the energies and that rule together, and says nothing of any one energy's accuracy. The simpler comparisons of rates that are given here weren't tested themselves, and neither they nor the methods' agreement should be read as a forecast of whether or where a film grows. Each surface is one small, ideal patch, which is taken to stay as it is. A rate is that of the most reactive site that was found, however scarce, so a face with few such sites can seem as reactive as one with many. Steps, grain boundaries, dirt, later reactions, the precursor's decomposition in the gas and the growth of nuclei are left out, so a ratio of first steps' rates isn't a film's selectivity. This method's transition states missed our check against measurements: r²SCAN+rVV10 put 18 of 19, mostly of small molecules on silicon and metals, lower against the gas than experiments do, and was off by 0.38 eV on average (76% of their mean size, or 3.7 decades in a rate at 250 °C), and rev-vdW-DF2 by 0.30 eV (59%). A second check judged r²SCAN+rVV10's mean errors by pass marks that we fixed beforehand. Its measurements are mostly of small molecules, and its desorptions mostly of weakly bound ones, near 200 K. The 55 free-energy barriers to desorption from metals were 22% off, mostly too high, which passes, but is no better than guessing one value for all (rev-vdW-DF2 was 30% off, mostly too low, and misses). Without Au and Ag r²SCAN+rVV10's error is 32%, which would miss. The 31 on bare oxides and graphite were 18% off, which passes (rev-vdW-DF2 was 29% off, and misses). The 20 prefactors of desorption were 1.5 decades off, mostly too high, which only just passes, but is no better than guessing one value for all. The 16 free-energy barriers to a first reaction on metals were 26% off, mostly too low, which misses (rev-vdW-DF2 was 26% off, mostly too low, and misses). The 14 free-energy barriers to a layer's decomposition on metals were 51% off, mostly too high, which misses, and is no better than guessing one value for all (rev-vdW-DF2 was 50% off, and misses). The worst was four times too high, in a perfect layer that left its fragments no free site, and 3 more layers gave no value. The 10 chances that a precursor reacts at a collision were 4.2 decades off, too high in 8, which misses, and is no better than guessing one value for all (rev-vdW-DF2 was 4.0 decades off, too high in 8, and misses). About half of those references are our estimates from the dose that saturates a face, whereas the calculation is for its best site. The 12 chances that H₂ or CH₄ reacts at a collision with a metal were 1.6 decades off, too high in 12, which passes (rev-vdW-DF2 was 1.0 decades off, too high in 10, and passes). The 43 full layers' densities were 27% off, which misses. On metals the outcome was right for 42 of 43 molecules that react on heating, and 18 of 27 that leave whole, which misses. Another 5 of its slowest cases hadn't ended. No rate was checked for a precursor of Mo, Ru or Hf, on a native oxide, or for any precursor on a layer. The TiSi₂(001) slab isn't in its lowest form. The values here count from the slab as it was prepared, unless they say otherwise. We didn't test whether a state has taken a lower form. The SiO₂ slab isn't in its lowest form. The values here count from the slab as it was prepared, unless they say otherwise.", "definitions": "Energies are electronic ones, in eV, with no zero-point term. A binding energy, a top and a reaction energy count from the surface and the molecule apart, and are negative where they lie lower. A reaction's top is its highest saddle, or what stands in for one, and its products may lie higher still. Its barrier is that top above the whole molecule's bound state, as it's given. No barrier was searched between that state and the gas or a path's start, so the desorption barrier is taken as the binding's size. A reaction's values are those of the site where its path was followed, and its product may lie lower at another. A table of the fastest reaction's rates takes each method's own fastest at each temperature. But on a layer each reaction's way in from the gas was followed too, and gives the top where it's the harder step. A layer's loss counts from the intact layer, with any co-reactant apart. It's that of one of the better-held molecules, so a weaker one may go sooner, and the last ones later. A method that has no value for it is given r²SCAN+rVV10's in the fates. Those and the uptakes are a freshly dosed layer's, before any co-reactant. A star marks what is bound to the surface, and ·H a molecule or ligand that has taken up a hydrogen.", "rates": {"about": "Rates are by transition-state theory, from each named method's energies on r²SCAN+rVV10's structures, with a value for each temperature. The spread is the range of the methods' logarithms. rev-vdW-DF2 and optB88-vdW are close kin, so their agreement shows little. Gases are ideal, with their translation, rigid rotation, symmetry number and spin. Calculated vibrations are r²SCAN+rVV10's harmonic ones, of the whole molecule and of the surface's light atoms that it engages. A small imaginary one counts as real, and any under 50 cm⁻¹ is raised to that. Vibrations from the clean face are r²SCAN+rVV10's harmonic ones for the same sort of state without the inhibitor, so they leave out any entropy that crowding takes. Estimated vibrations come from a rule of ours, which turns a gas's rigid motions into soft vibrations and is fitted to calculated ones, so their prefactors are only typical ones. On 919 calculated states, most of them outside that fit, it misses the free energy's thermal part by 12% on average (about 13-fold in a rate at 280 °C), and by far more with bulky ligands, so it's shifted to match a like calculated state where there is one. Every site is taken to cover 0.2 nm², to match the calculated one, to ignore its neighbours and to trap each molecule that strikes it while it's empty. Desorption follows from that by detailed balance. “At once” marks a constant over kT/h, about 10¹³ s⁻¹, where this theory fails and no spread is given. A reaction's rate is how fast an unreacted site is converted for good, if that were its only reaction. A product can fall back until its by-product leaves, or until a further step uses it up, which is assumed to take a second. Only the time that a site spends unreacted is counted, so a rate can exceed that step's. A reaction with no barrier, whose product lies below the bound molecule, is taken straight from the gas, with no wait as that molecule, so its rate is an upper limit. A layer's group that leaves as a molecule counts as lost only once it's in the gas. An H atom that splits off an arriving molecule on a metal is assumed not to return. The rate includes the wait for a molecule, so it can't exceed the collisions, and methods that all reach that limit may still differ on the barrier. Tunnelling, other conformers and a weakly bound molecule's free gliding are left out, so the spread isn't the whole error. These are single steps on an ideal face, and not rates of growth.", "celsius": [250, 400, 550], "pressures_Pa": {"precursor": 10, "inhibitor": 100, "co-reactant": 100}}, "surfaces": {"TiSi₂(001)": {"is": "bare C54-TiSi₂(001)", "note": "This four-layer slab takes a slight (2×1) distortion, which is calculated and not a measured one.", "work_function_eV": {"r²SCAN+rVV10": 3.84}}, "SiO₂": {"is": "amorphous SiO₂ with 4.1 OH per nm²", "note": "This is one patch of 1.5 nm² of one glass, whose sites differ from each other and from other patches'. It has strained small rings, and hollows about 5 Å deep.", "slab's_band_edges_from_the_vacuum_eV": {"r²SCAN+rVV10": {"highest_filled": -8.15, "lowest_empty": -1.93}, "HSE06-D3(BJ)": {"highest_filled": -9.09, "lowest_empty": -1.75}}}}, "precursor_on_the_clean_surfaces": {"TiSi₂(001)": {"cell": "1.57 nm², 96 atoms before the gas, 3×3 k-points and 510 eV", "whole_molecule": {"held_by": "2 bonds between its Mo and the face's Si, 4 bonds between its Cl and the face's Ti and 2 bonds between its Cl and the face's Si", "shortest_distances_Å": {"its Mo to the face's Si": 2.5, "its Cl to the face's Ti": 2.34, "its Cl to the face's Si": 2.71}, "its_most_stretched_bond": "Mo–Cl, by 15%", "bader_charge_of_the_bound_molecule_e": -1.87, "binding_energy_eV": {"r²SCAN+rVV10": -7.48, "rev-vdW-DF2": -7.02, "optB88-vdW": -7.0, "spread": "0.48 eV (6%)"}, "vibrations": "calculated", "desorption": {"log10_prefactor_per_second_at_400_C": 18.8, "log10_rate_constant_per_second": {"r²SCAN+rVV10": [-51.9, -36.1, -26.2], "rev-vdW-DF2": [-47.4, -32.6, -23.3], "optB88-vdW": [-47.2, -32.5, -23.2], "spread": [4.7, 3.6, 3.0]}}}, "fastest_reaction_by_r²SCAN+rVV10_at_400_C": {"equation": "MoCl₅ → MoCl₃* + Cl* + Cl*, in which further bonds part too", "sort": "scission of its Mo–Cl bond", "lengths_at_its_top_Å": {"Mo–Cl, parting": 3.35}, "bader_charge_of_the_gas's_atoms_at_its_end_e": -2.12, "barrier_eV": {"r²SCAN+rVV10": 0.23, "rev-vdW-DF2": 0.21, "optB88-vdW": 0.2, "spread": "0.03 eV (13%)"}, "top_eV": {"r²SCAN+rVV10": -7.25, "rev-vdW-DF2": -6.8, "optB88-vdW": -6.8, "spread": "0.45 eV (6%)"}, "reaction_energy_eV": {"r²SCAN+rVV10": -7.87, "rev-vdW-DF2": -7.39, "optB88-vdW": -7.43, "spread": "0.48 eV (6%)"}, "vibrations": "calculated", "log10_prefactor_per_second_at_400_C": 12.6, "notes_on_the_results": {"doubts": ["Bonds other than its own changed too, and the energies include that."]}}, "log10_rate_of_the_fastest_reaction_per_site_per_second": {"r²SCAN+rVV10": [4.1, 3.9, 3.6], "rev-vdW-DF2": [4.1, 3.8, 3.5], "optB88-vdW": [4.1, 4.0, 3.7], "spread": [0.0, 0.2, 0.2]}}, "SiO₂": {"cell": "1.45 nm², 101 atoms before the gas, 1×1 k-points and 540 eV", "whole_molecule": {"held_by": "1 bond between its Mo and the face's O and 1 hydrogen bond between its Cl and the face's H", "shortest_distances_Å": {"its Mo to the face's O": 2.28, "its Cl to the face's H": 2.11}, "bader_charge_of_the_bound_molecule_e": -0.04, "binding_energy_eV": {"r²SCAN+rVV10": -1.08, "rev-vdW-DF2": -0.9, "optB88-vdW": -1.18, "HSE06-D3(BJ)": -1.15, "spread": "0.28 eV (26%)"}, "vibrations": "calculated", "desorption": {"log10_prefactor_per_second_at_400_C": 17.6, "log10_rate_constant_per_second": {"r²SCAN+rVV10": [8.3, 10.4, 11.7], "rev-vdW-DF2": [10.0, 11.7, 12.8], "optB88-vdW": [7.4, 9.7, 11.1], "HSE06-D3(BJ)": [7.6, 9.9, 11.3], "spread": [2.6, 2.0, 1.7]}}}, "fastest_reaction_by_r²SCAN+rVV10_at_400_C": {"equation": "O–H* + MoCl₅ → O–MoCl₄* + HCl", "doubts": ["Some of these results are doubtful; see the notes after them."], "sort": "exchange of its Cl with the face's O–H", "lengths_at_its_top_Å": {"O–H, parting": 1.83, "H–Cl, forming": 1.31, "Mo–O, forming": 1.96}, "barrier_eV": {"r²SCAN+rVV10": 0.66, "rev-vdW-DF2": 0.6, "optB88-vdW": 0.56, "HSE06-D3(BJ)": 0.64, "spread": "0.10 eV (15%)"}, "top_eV": {"r²SCAN+rVV10": -0.41, "rev-vdW-DF2": -0.31, "optB88-vdW": -0.62, "HSE06-D3(BJ)": -0.51, "spread": "0.31 eV (76%)"}, "reaction_energy_with_the_by_product_in_the_gas_eV": {"r²SCAN+rVV10": -0.2, "rev-vdW-DF2": -0.15, "optB88-vdW": -0.4, "HSE06-D3(BJ)": -0.35, "spread": "0.25 eV (125%)"}, "the_same_with_the_product_settled_to_a_lower_form_which_the_rates_do_not_use_eV": {"r²SCAN+rVV10": -0.67, "rev-vdW-DF2": -0.5, "optB88-vdW": -0.65, "HSE06-D3(BJ)": -0.72, "spread": "0.22 eV (33%)"}, "desorption_barrier_of_the_by_product_eV": {"r²SCAN+rVV10": 0.34, "rev-vdW-DF2": 0.31, "optB88-vdW": 0.4, "HSE06-D3(BJ)": 0.37, "spread": "0.09 eV (26%)"}, "vibrations": "calculated", "log10_prefactor_per_second_at_400_C": 13.3, "notes_on_the_results": {"doubts": ["Another proposed path, which might be lower, came to nothing in DFT."]}}, "log10_rate_of_the_fastest_reaction_per_site_per_second": {"r²SCAN+rVV10": [3.1, 2.3, 1.8], "rev-vdW-DF2": [2.2, 1.6, 1.2], "optB88-vdW": [4.1, 3.7, 3.1], "HSE06-D3(BJ)": [3.8, 3.0, 2.4], "spread": [1.9, 2.1, 1.9]}, "other_reactions": [{"equation": "MoCl₅ → MoCl₄* + Cl*", "no_result": "DFT followed it, but its top, its product or its rate was unsound, so its values are left out. As calculated it wasn't clearly faster than those that are given, though it might be."}]}}, "inhibitor_on_the_clean_surfaces": {"TiSi₂(001)": {"cell": "1.57 nm², 96 atoms before the gas, 3×3 k-points and 510 eV", "doubts": ["Some of these results are doubtful; see the notes after them."], "whole_molecule": {"held_by": "1 bond between its N and the face's Ti", "shortest_distances_Å": {"its N to the face's Ti": 2.43}, "its_most_stretched_bond": "Si–N, by 5%", "bader_charge_of_the_bound_molecule_e": -0.08, "binding_energy_eV": {"r²SCAN+rVV10": -1.21, "rev-vdW-DF2": -1.01, "optB88-vdW": -1.23, "spread": "0.22 eV (18%)"}, "vibrations": "calculated", "desorption": {"log10_prefactor_per_second_at_400_C": 18.9, "log10_rate_constant_per_second": {"r²SCAN+rVV10": [8.6, 10.9, 12.4], "rev-vdW-DF2": [10.5, 12.4, "at once"], "optB88-vdW": [8.3, 10.7, 12.2], "spread": [2.2, 1.7, null]}}}, "fastest_reaction_by_r²SCAN+rVV10_at_400_C": {"equation": "SiMe₃(NMe₂) → C₅H₁₄NSi* + H*, by C–H scission", "doubts": ["Some of these results are doubtful; see the notes after them."], "sort": "scission of one of its C–H bonds", "lengths_at_its_top_Å": {"C–H, parting": 1.56}, "bader_charge_of_the_gas's_atoms_at_its_end_e": -1.48, "barrier_eV": {"r²SCAN+rVV10": 0.96, "rev-vdW-DF2": 0.77, "optB88-vdW": 0.99, "spread": "0.22 eV (23%)"}, "top_eV": {"r²SCAN+rVV10": -0.24, "rev-vdW-DF2": -0.24, "optB88-vdW": -0.24, "spread": "0.00 eV (0%)"}, "reaction_energy_eV": {"r²SCAN+rVV10": -1.37, "rev-vdW-DF2": -1.27, "optB88-vdW": -1.32, "spread": "0.10 eV (7%)"}, "vibrations": "calculated", "log10_prefactor_per_second_at_400_C": 12.6, "notes_on_the_results": {"doubts": ["By r²SCAN+rVV10 at 400 °C its H could return within a second, so its rate holds only if that H is carried off.", "Its reaction energy is that of a lower form of the product, to which no way was calculated."]}}, "log10_rate_of_the_fastest_reaction_per_site_per_second": {"r²SCAN+rVV10": [1.4, 0.8, 0.4], "rev-vdW-DF2": [1.4, 0.8, 0.4], "optB88-vdW": [1.4, 0.8, 0.4], "spread": [0.0, 0.0, 0.0]}, "other_reactions": [{"equation": "SiMe₃(NMe₂) → SiMe₃* + NMe₂*, with further changes of bonds", "doubts": ["Some of these results are doubtful; see the notes after them."], "r²SCAN+rVV10": {"top_eV": -0.1, "reaction_energy_eV": -1.36}, "notes_on_the_results": {"doubts": ["At 400 °C its product mostly falls back.", "Bonds other than its own changed too, and the energies include that.", "Its reaction energy is that of a lower form of the product, to which no way was calculated."]}}], "notes_on_the_results": {"doubts": ["The face has rearranged under the bound molecule, in that 2 of its Si–Si and 2 of its Ti–Si bonds parted. The binding includes that, and no barrier to it was searched for."]}}, "SiO₂": {"cell": "1.45 nm², 101 atoms before the gas, 1×1 k-points and 540 eV", "whole_molecule": {"held_by": "1 hydrogen bond between its N and the face's H", "shortest_distances_Å": {"its N to the face's H": 1.61}, "its_most_stretched_bond": "Si–N, by 3%", "bader_charge_of_the_bound_molecule_e": 0.12, "binding_energy_eV": {"r²SCAN+rVV10": -1.08, "rev-vdW-DF2": -1.06, "optB88-vdW": -1.3, "HSE06-D3(BJ)": -1.18, "ωB97M-V": -1.06, "spread": "0.24 eV (22%)"}, "vibrations": "calculated", "desorption": {"log10_prefactor_per_second_at_400_C": 18.2, "log10_rate_constant_per_second": {"r²SCAN+rVV10": [8.8, 10.9, 12.2], "rev-vdW-DF2": [9.0, 11.1, 12.4], "optB88-vdW": [6.7, 9.3, 10.9], "HSE06-D3(BJ)": [7.9, 10.2, 11.7], "ωB97M-V": [9.1, 11.1, 12.4], "spread": [2.4, 1.8, 1.5]}}}, "fastest_reaction_by_r²SCAN+rVV10_at_400_C": {"equation": "O–H* + SiMe₃(NMe₂) → O–SiMe₃* + HNMe₂", "doubts": ["Some of these results are doubtful; see the notes after them."], "sort": "exchange of its NMe₂ with the face's O–H", "lengths_at_its_top_Å": {"O–H, parting": 2.16, "H–N, forming": 1.02, "Si–O, forming": 1.93}, "barrier_eV": {"r²SCAN+rVV10": 0.45, "rev-vdW-DF2": 0.48, "optB88-vdW": 0.43, "HSE06-D3(BJ)": 0.54, "ωB97M-V": 0.38, "spread": "0.16 eV (36%)"}, "top_eV": {"r²SCAN+rVV10": -0.64, "rev-vdW-DF2": -0.59, "optB88-vdW": -0.87, "HSE06-D3(BJ)": -0.64, "ωB97M-V": -0.68, "spread": "0.28 eV (44%)"}, "reaction_energy_with_the_by_product_in_the_gas_eV": {"r²SCAN+rVV10": -0.99, "rev-vdW-DF2": -0.92, "optB88-vdW": -1.02, "HSE06-D3(BJ)": -1.01, "ωB97M-V": -1.0, "spread": "0.10 eV (10%)"}, "desorption_barrier_of_the_by_product_eV": {"r²SCAN+rVV10": 0.51, "rev-vdW-DF2": 0.47, "optB88-vdW": 0.66, "HSE06-D3(BJ)": 0.54, "ωB97M-V": 0.54, "spread": "0.19 eV (37%)"}, "vibrations": "calculated", "log10_prefactor_per_second_at_400_C": 12.1, "notes_on_the_results": {"doubts": ["An approximate top stands in for its transition state, so its rate is rough.", "Its top is a saddle that a separate search of ours found, and wasn't converged again here."]}}, "log10_rate_of_the_fastest_reaction_per_site_per_second": {"r²SCAN+rVV10": [3.3, 2.4, 1.7], "rev-vdW-DF2": [2.8, 2.0, 1.4], "optB88-vdW": [5.1, 4.1, 3.2], "HSE06-D3(BJ)": [3.3, 2.3, 1.7], "ωB97M-V": [3.7, 2.6, 2.0], "spread": [2.3, 2.1, 1.8]}}}, "inhibitor_layers": {"TiSi₂(001)": {"form": "a layer of SiC₅H₁₄N and H from SiMe₃(NMe₂), held by C–Si and N–Ti bonds (SiMe₃(NMe₂) → SiC₅H₁₄N* + H*)", "molecules_in_the_cell": 2, "molecules_per_nm2": 1.3, "height_Å": 5.5, "bonds_to_the_face": {"C–Ti": {"for_each_molecule": 0.5, "mean_Å": 2.67}, "C–Si": {"for_each_molecule": 1.0, "mean_Å": 1.98}, "N–Ti": {"for_each_molecule": 1.0, "mean_Å": 2.42}}, "share_of_the_face_hidden_from_above": 0.6, "widest_opening_from_above_Å": 4.7, "widest_opening_with_one_missing_Å": 8.7, "energy_of_adding_the_first_eV": {"r²SCAN+rVV10": -1.35, "rev-vdW-DF2": -1.27, "optB88-vdW": -1.32, "spread": "0.08 eV (6%)"}, "loss_by_heat": {"equation": "C₅H₁₄NSi* → CH₂* + C₄H₁₂NSi*", "doubts": ["Only the scission of one of each molecule's Si–C bonds was searched. Its other bonds may part far sooner.", "Some of these results are doubtful; see the notes after them."], "top_eV": {"r²SCAN+rVV10": 1.0, "rev-vdW-DF2": 0.86, "optB88-vdW": 0.95, "spread": "0.14 eV (14%)"}, "reaction_energy_eV": {"r²SCAN+rVV10": 0.37, "rev-vdW-DF2": 0.32, "optB88-vdW": 0.4, "spread": "0.08 eV (22%)"}, "vibrations": "calculated and estimated", "log10_rate_of_crossing_its_top_per_molecule_per_second": {"r²SCAN+rVV10": [3.7, 5.8, 7.1], "rev-vdW-DF2": [5.0, 6.8, 8.0], "optB88-vdW": [4.1, 6.1, 7.4], "spread": [1.3, 1.0, 0.9]}, "notes_on_the_results": {"doubts": ["By r²SCAN+rVV10 at 400 °C its product mostly falls back, so its rate of crossing is an upper limit on its decomposing by this path.", "Bonds other than its own changed too, and the energies include that.", "In C₅H₁₄NSi* → CH₂* + C₄H₁₂NSi* nothing was followed to the gas. Its products lie where the path ended, which may be far above their lowest places. So the molecule may decompose nearly as fast as it crosses that top."]}}, "loss_by_H₂": {"equation": "C₅H₁₄NSi* + H₂ → SiMe₃(NMe₂) + H*", "top_eV": {"r²SCAN+rVV10": 1.0, "rev-vdW-DF2": 0.94, "optB88-vdW": 0.99, "spread": "0.06 eV (6%)"}, "reaction_energy_with_the_by_product_in_the_gas_eV": {"r²SCAN+rVV10": 0.92, "rev-vdW-DF2": 0.89, "optB88-vdW": 1.02, "spread": "0.13 eV (14%)"}, "vibrations": "calculated", "log10_rate_per_molecule_per_second": {"r²SCAN+rVV10": [-5.7, -3.5, -2.1], "rev-vdW-DF2": [-5.1, -3.0, -1.7], "optB88-vdW": [-5.6, -3.4, -2.0], "spread": [0.6, 0.5, 0.4]}}}, "SiO₂": {"form": "a layer of SiC₃H₉ from SiMe₃(NMe₂), held by Si–O bonds, in place of some of the face's H (SiMe₃(NMe₂) + H* → SiC₃H₉* + C₂H₇N)", "molecules_in_the_cell": 4, "molecules_per_nm2": 2.8, "height_Å": 3.1, "bonds_to_the_face": {"Si–O": {"for_each_molecule": 1.0, "mean_Å": 1.67}}, "share_of_the_face_hidden_from_above": 0.79, "widest_opening_from_above_Å": 3.2, "widest_opening_with_one_missing_Å": 5.1, "face's_protons_left_in_the_cell": {"O–H": 2}, "energy_of_adding_the_first_eV": {"r²SCAN+rVV10": -1.06, "rev-vdW-DF2": -0.97, "optB88-vdW": -1.11, "HSE06-D3(BJ)": -1.12, "ωB97M-V": -1.06, "spread": "0.15 eV (14%)"}, "loss_by_heat": {"equation": "C₃H₉OSi* + H* → C₃H₁₀OSi", "doubts": ["Some of these results are doubtful; see the notes after them."], "top_eV": {"r²SCAN+rVV10": 1.49, "rev-vdW-DF2": 1.39, "optB88-vdW": 1.46, "HSE06-D3(BJ)": 1.59, "ωB97M-V": 1.52, "spread": "0.20 eV (13%)"}, "reaction_energy_with_the_by_product_in_the_gas_eV": {"r²SCAN+rVV10": 2.16, "rev-vdW-DF2": 1.95, "optB88-vdW": 2.21, "HSE06-D3(BJ)": 2.31, "ωB97M-V": 2.17, "spread": "0.36 eV (17%)"}, "vibrations": "calculated and estimated", "log10_rate_per_molecule_per_second": {"r²SCAN+rVV10": [-1.4, 2.0, 4.1], "rev-vdW-DF2": [-0.4, 2.7, 4.7], "optB88-vdW": [-1.5, 2.2, 4.3], "HSE06-D3(BJ)": [-2.5, 1.3, 3.5], "ωB97M-V": [-1.7, 1.8, 3.9], "spread": [2.1, 1.4, 1.2]}, "notes_on_the_results": {"doubts": ["Its top has no imaginary vibration among the atoms that were moved, so it's very flat, or needs more of the face to move.", "A path with a saddle 0.28 eV lower was passed over, for its poorer product or its other stages.", "The step C₃H₉OSi* + H* → C₃H₁₀OSi uses up a cell's 2 remaining acidic H, so by itself it can take at most 2 of its 4 molecules, and only thins the layer.", "The layer is crowded, in that its weakest molecule gains 0.4 eV less than a lone one in r²SCAN+rVV10. Any one molecule's loss can relieve that, so a fast loss may only thin the layer."]}}, "loss_by_H₂": {"equation": "C₃H₉Si* + H₂ → C₃H₁₀Si + H*", "doubts": ["Some of these results are doubtful; see the notes after them."], "top_eV": {"r²SCAN+rVV10": 2.46, "rev-vdW-DF2": 2.38, "optB88-vdW": 2.44, "HSE06-D3(BJ)": 2.45, "ωB97M-V": 2.59, "spread": "0.21 eV (9%)"}, "reaction_energy_with_the_by_product_in_the_gas_eV": {"rev-vdW-DF2": 1.13, "optB88-vdW": 1.4, "HSE06-D3(BJ)": 1.21, "ωB97M-V": 1.29}, "vibrations": "calculated", "log10_rate_per_molecule_per_second": {"rev-vdW-DF2": [-19.4, -14.2, -10.9], "optB88-vdW": [-20.0, -14.7, -11.3], "HSE06-D3(BJ)": [-14.7, -11.3], "ωB97M-V": [-21.4, -15.8, -12.2]}, "notes_on_the_results": {"doubts": ["The layer is crowded, in that its weakest molecule gains 0.4 eV less than a lone one in r²SCAN+rVV10. Any one molecule's loss can relieve that, so a fast loss may only thin the layer."]}}}}, "precursor_on_a_full_layer": {"TiSi₂(001)": {"note": "These take the layer as given, though r²SCAN+rVV10 doesn't show it to stay at 250 or 400 or 550 °C.", "cell": "1.57 nm², with 140 atoms in the slab and its layer, 2×2 k-points and a cutoff of 510 eV", "doubts": ["Some of these results are doubtful; see the notes after them."], "not_searched": ["No further reaction was searched, since in the learned potential the precursor reacts freely with the face itself."], "whole_molecule": {"held_by": "bonding of its Mo to the face's Si, bonding of its Cl to the face's Ti and bonding of its Cl to the face's Si", "shortest_distances_Å": {"its Cl to the face's Ti": 2.36, "its Mo to the face's Si": 2.51}, "height_of_its_Mo_above_the_undisturbed_layer's_highest_heavy_atom_Å": -2.8, "bader_charge_of_the_bound_molecule_e": -2.04, "binding_energy_eV": {"r²SCAN+rVV10": -7.7, "rev-vdW-DF2": -7.3, "optB88-vdW": -7.43, "spread": "0.40 eV (5%)"}, "vibrations": "estimated", "desorption": {"log10_prefactor_per_second_at_400_C": 19.4, "log10_rate_constant_per_second": {"r²SCAN+rVV10": [-54.0, -37.6, -27.3], "rev-vdW-DF2": [-50.2, -34.7, -24.8], "optB88-vdW": [-51.4, -35.6, -25.6], "spread": [3.8, 2.9, 2.5]}}}, "fastest_reaction_by_r²SCAN+rVV10_at_400_C": {"equation": "MoCl₅ → MoCl₄* + Cl*, where the product has changes beyond this equation (1 more Cl parted from the Mo)", "doubts": ["Some of these results are doubtful; see the notes after them."], "sort": "scission of its Mo–Cl bond", "lengths_at_its_top_Å": {"Mo–Cl, parting": 3.39}, "barrier_eV": {"r²SCAN+rVV10": 0.2, "rev-vdW-DF2": 0.21, "optB88-vdW": 0.18, "spread": "0.03 eV (15%)"}, "top_eV": {"r²SCAN+rVV10": -7.51, "rev-vdW-DF2": -7.1, "optB88-vdW": -7.25, "spread": "0.41 eV (5%)"}, "reaction_energy_eV": {"r²SCAN+rVV10": -7.82, "rev-vdW-DF2": -7.25, "optB88-vdW": -7.44, "spread": "0.57 eV (7%)"}, "vibrations": "from the clean face and estimated", "log10_prefactor_per_second_at_400_C": 13.2, "notes_on_the_results": {"doubts": ["By r²SCAN+rVV10 at 400 °C its product mostly falls back, so its rate rests on the assumed further step, and would be higher if that is quicker.", "The search moved inhibitors by up to 1.6 Å across the face, and the energies include that. No barrier to those moves was calculated, so the layer may block more than this shows.", "Other bonds changed too, or an inhibitor was pushed up, and the energies include that."]}}, "log10_rate_of_the_fastest_reaction_per_site_per_second": {"r²SCAN+rVV10": [2.5, 2.4, 2.3], "rev-vdW-DF2": [0.9, 1.1, 1.2], "optB88-vdW": [1.5, 1.6, 1.7], "spread": [1.6, 1.3, 1.1]}, "notes_on_the_results": {"doubts": ["The search moved inhibitors by up to 1.6 Å across the face, and the energies include that. No barrier to those moves was calculated, so the layer may block more than this shows."]}}, "SiO₂": {"note": "These take the layer as given, though r²SCAN+rVV10 doesn't show it to stay at 400 or 550 °C.", "cell": "1.45 nm², with 149 atoms in the slab and its layer, 1×1 k-points and a cutoff of 540 eV", "not_searched": ["The clean face's reaction MoCl₅ → MoCl₄* + Cl* wasn't searched here."], "whole_molecule": {"held_by": "no bond or hydrogen bond, going by distances", "shortest_distances_Å": {"its Cl to an inhibitor's H": 2.87}, "height_of_its_Mo_above_the_undisturbed_layer's_highest_heavy_atom_Å": 1.3, "bader_charge_of_the_bound_molecule_e": -0.01, "binding_energy_eV": {"r²SCAN+rVV10": -0.56, "rev-vdW-DF2": -0.51, "optB88-vdW": -0.76, "HSE06-D3(BJ)": -0.73, "spread": "0.25 eV (45%)"}, "vibrations": "estimated", "desorption": {"log10_rate_constant_per_second": {"r²SCAN+rVV10": [12.5, "at once", "at once"], "rev-vdW-DF2": [13.0, "at once", "at once"], "optB88-vdW": [10.6, 12.0, 12.8], "HSE06-D3(BJ)": [10.9, 12.2, 12.9], "spread": [2.4, null, null]}}}, "fastest_reaction_by_r²SCAN+rVV10_at_400_C": {"equation": "O–[C₃H₉Si]* + MoCl₅ → O–MoCl₄* + [C₃H₉Si]Cl, where the inhibitor's group is in square brackets", "sort": "an attack across the Si–O bond that anchors the inhibitor", "lengths_at_its_top_Å": {"Si–O, parting": 2.84, "Si–Cl, forming": 3.61, "Mo–O, forming": 1.97}, "barrier_eV": {"r²SCAN+rVV10": 1.67, "rev-vdW-DF2": 1.73, "optB88-vdW": 1.61, "HSE06-D3(BJ)": 1.74, "spread": "0.13 eV (8%)"}, "top_eV": {"r²SCAN+rVV10": 1.11, "rev-vdW-DF2": 1.22, "optB88-vdW": 0.86, "HSE06-D3(BJ)": 1.01, "spread": "0.36 eV (32%)"}, "reaction_energy_with_the_by_product_in_the_gas_eV": {"r²SCAN+rVV10": 0.11, "rev-vdW-DF2": 0.23, "optB88-vdW": 0.24, "HSE06-D3(BJ)": 0.0, "spread": "0.24 eV (218%)"}, "desorption_barrier_of_the_by_product_eV": {"r²SCAN+rVV10": 0.28, "rev-vdW-DF2": 0.19, "optB88-vdW": 0.57, "HSE06-D3(BJ)": 0.31, "spread": "0.38 eV (136%)"}, "vibrations": "estimated", "log10_prefactor_per_second_at_400_C": 12.2}, "log10_rate_of_the_fastest_reaction_per_site_per_second": {"r²SCAN+rVV10": [-12.0, -9.5, -7.8], "rev-vdW-DF2": [-13.1, -10.3, -8.5], "optB88-vdW": [-9.6, -7.6, -6.3], "HSE06-D3(BJ)": [-11.1, -8.7, -7.2], "spread": [3.5, 2.7, 2.2]}, "other_reactions": [{"equation": "O–H* + MoCl₅ → O–MoCl₄* + HCl", "doubts": ["Some of these results are doubtful; see the notes after them."], "r²SCAN+rVV10": {"top_eV": 1.68, "reaction_energy_with_the_by_product_in_the_gas_eV": 0.57}, "notes_on_the_results": {"doubts": ["Its saddle wasn't followed down to the reactants and the products."]}}]}}, "precursor_on_a_layer_with_one_molecule_missing": {"TiSi₂(001)": {"note": "These take the layer as given, though r²SCAN+rVV10 doesn't show it to stay at 250 or 400 or 550 °C.", "cell": "1.57 nm², with 118 atoms in the slab and its layer, 2×2 k-points and a cutoff of 510 eV", "doubts": ["Some of these results are doubtful; see the notes after them."], "not_searched": ["No further reaction was searched, since in the learned potential the precursor reacts freely with the face itself."], "whole_molecule": {"held_by": "bonding of its Mo to the face's Si, bonding of its Cl to the face's Ti and bonding of its Cl to the face's Si", "shortest_distances_Å": {"its Cl to the face's Ti": 2.35, "its Mo to the face's Si": 2.51}, "height_of_its_Mo_above_the_undisturbed_layer's_highest_heavy_atom_Å": -2.8, "bader_charge_of_the_bound_molecule_e": -1.96, "binding_energy_eV": {"r²SCAN+rVV10": -7.35, "rev-vdW-DF2": -6.94, "optB88-vdW": -7.0, "spread": "0.41 eV (6%)"}, "vibrations": "estimated", "desorption": {"log10_prefactor_per_second_at_400_C": 17.4, "log10_rate_constant_per_second": {"r²SCAN+rVV10": [-52.0, -36.5, -26.7], "rev-vdW-DF2": [-48.1, -33.5, -24.2], "optB88-vdW": [-48.6, -33.9, -24.5], "spread": [3.9, 3.0, 2.5]}}}, "fastest_reaction_by_r²SCAN+rVV10_at_400_C": {"equation": "MoCl₅ → MoCl₄* + Cl*, where the product has changes beyond this equation (1 more Cl parted from the Mo)", "doubts": ["Some of these results are doubtful; see the notes after them."], "sort": "scission of its Mo–Cl bond", "reaction_energy_eV": {"r²SCAN+rVV10": -8.36, "rev-vdW-DF2": -7.82, "optB88-vdW": -7.95, "spread": "0.54 eV (6%)"}, "vibrations": "from the clean face and estimated", "notes_on_the_results": {"doubts": ["No barrier was found on the path to its product, so its rate is an upper limit.", "That nothing hinders its way from the gas is the learned potential's finding alone.", "Other bonds changed too, or an inhibitor was pushed up, and the energies include that."]}}, "log10_rate_of_the_fastest_reaction_per_site_per_second": {"r²SCAN+rVV10": [4.1, 4.1, 4.0], "rev-vdW-DF2": [4.1, 4.1, 4.0], "optB88-vdW": [4.1, 4.1, 4.0], "spread": [0.0, 0.0, 0.0]}, "other_reactions": [{"equation": "MoCl₅ → its products* (Mo–Cl parted)", "doubts": ["Some of these results are doubtful; see the notes after them."], "r²SCAN+rVV10": {"reaction_energy_eV": -8.48}, "notes_on_the_results": {"doubts": ["No barrier was found.", "That nothing hinders its way from the gas is the learned potential's finding alone."]}}], "notes_on_the_results": {"doubts": ["The search moved inhibitors by up to 1.6 Å across the face, and the energies include that. No barrier to those moves was calculated, so the layer may block more than this shows.", "The precursor binds less strongly here than on the full layer. That layer's pose was tried here too, less the missing molecule, and did worse than there."]}}, "SiO₂": {"note": "These take the layer as given, though r²SCAN+rVV10 doesn't show it to stay at 400 or 550 °C.", "cell": "1.45 nm², with 137 atoms in the slab and its layer, 1×1 k-points and a cutoff of 540 eV", "not_searched": ["The clean face's reaction MoCl₅ → MoCl₄* + Cl* wasn't searched here."], "whole_molecule": {"held_by": "no bond or hydrogen bond, going by distances", "shortest_distances_Å": {"its Cl to the face's Si": 3.53}, "height_of_its_Mo_above_the_undisturbed_layer's_highest_heavy_atom_Å": 0.4, "bader_charge_of_the_bound_molecule_e": 0.0, "binding_energy_eV": {"r²SCAN+rVV10": -0.66, "rev-vdW-DF2": -0.58, "optB88-vdW": -0.86, "HSE06-D3(BJ)": -0.81, "spread": "0.28 eV (42%)"}, "vibrations": "estimated", "desorption": {"log10_prefactor_per_second_at_400_C": 16.5, "log10_rate_constant_per_second": {"r²SCAN+rVV10": [11.6, 12.7, "at once"], "rev-vdW-DF2": [12.4, "at once", "at once"], "optB88-vdW": [9.6, 11.2, 12.2], "HSE06-D3(BJ)": [10.1, 11.6, 12.5], "spread": [2.8, null, null]}}}, "fastest_reaction_by_r²SCAN+rVV10_at_400_C": {"equation": "O–H* + MoCl₅ → O–MoCl₄* + HCl", "sort": "exchange of its Cl with the face's O–H", "lengths_at_its_top_Å": {"O–H, parting": 1.31, "H–Cl, forming": 1.47, "Mo–O, forming": 1.99}, "barrier_eV": {"r²SCAN+rVV10": 0.84, "rev-vdW-DF2": 0.98, "optB88-vdW": 0.98, "HSE06-D3(BJ)": 1.0, "spread": "0.16 eV (19%)"}, "top_eV": {"r²SCAN+rVV10": 0.18, "rev-vdW-DF2": 0.41, "optB88-vdW": 0.12, "HSE06-D3(BJ)": 0.19, "spread": "0.29 eV (161%)"}, "reaction_energy_with_the_by_product_in_the_gas_eV": {"r²SCAN+rVV10": 0.12, "rev-vdW-DF2": 0.32, "optB88-vdW": 0.11, "HSE06-D3(BJ)": 0.03, "spread": "0.29 eV (242%)"}, "vibrations": "calculated and from the clean face and estimated", "log10_prefactor_per_second_at_400_C": 12.1, "notes_on_the_results": {"doubts": ["In DFT its products didn't keep the equation's bonds while they lay together on the surface, so only their energy apart is given."]}}, "log10_rate_of_the_fastest_reaction_per_site_per_second": {"r²SCAN+rVV10": [-2.1, -1.8, -1.5], "rev-vdW-DF2": [-4.3, -3.5, -3.0], "optB88-vdW": [-1.5, -1.3, -1.2], "HSE06-D3(BJ)": [-2.2, -1.9, -1.6], "spread": [2.8, 2.2, 1.8]}, "other_reactions": [{"equation": "O–[C₃H₉Si]* + MoCl₅ → O–MoCl₄* + [C₃H₉Si]Cl, where the inhibitor's group is in square brackets", "doubts": ["Some of these results are doubtful; see the notes after them."], "r²SCAN+rVV10": {"top_eV": 1.19, "reaction_energy_with_the_by_product_in_the_gas_eV": -0.05}, "notes_on_the_results": {"doubts": ["Its saddle wasn't followed down to the reactants and the products."]}}]}}, "comparison": {"about": "These are calculated steps on ideal slabs, and no forecast of whether or where a film grows, even where the methods agree. A rule that we built on such steps called 22 of 50 published cases of selective deposition rightly (44%), where always saying “no selectivity” gets 25. What follows comes from the same states as the rates above. The precursor's uptake is how often an empty site gains it for at least a second. Where the bound molecule stays that long, every collision is assumed to count, less any that a calculated saddle before that state turns back. Otherwise it's the collisions times the chance of its likeliest reaction that leaves its central atom there. It has a range where a product can fall back or carry that atom off, or where the whole molecule, if it ignored its neighbours, would fill most sites but leaves within a second, as the further step that uses that state up takes a second or no time. Where r²SCAN+rVV10 has a by-product leave within that second, its calculated exit is the further step, and gives no range. By our own criterion the inhibitor stays where a lone molecule takes the layer's form within 100 s at 100 Pa, and then can't return to the gas within a second. A form that loses an H to a metal, or an acidic one to a bare metallic nitride's N or a metal's adsorbed O (whose hop to the metal is assumed), stays instead unless it's over 0.2 eV uphill in free energy, with that H adsorbed or gone as H₂ at 0.1 Pa, and always where we lack the H's energy. The layer is then taken to be complete, unless heat removes one of its molecules, or takes one over the top of a scission on a metal (other than a β hydrogen's), within a second, which may only thin it, and the precursor then has no rate. Nor has it where a form that wouldn't last crosses such a top, or loses one of two fragments other than H, sooner than it returns to the gas. Otherwise, where no form stays the surface is taken to be clean, though a few molecules may still break there, and where only another form does, whose layer wasn't calculated, the precursor has no rate. A layer is full by our own cut-off on what a further molecule gains, and a missing molecule's site is as it was before the inhibitor came. Further bonds, cross-links and reactions of a molecule's leftover ligands are left out, and only a few sorts of loss were searched. A form that has given off a by-product is assumed not to return, though on a hydroxylated oxide it might, by taking a neighbouring OH's proton.", "the_inhibitor's_fate": {"TiSi₂(001)": {"note": "These leave out a possible way of decomposing, which wasn't searched.", "r²SCAN+rVV10": ["thins or decomposes", "thins or decomposes", "thins or decomposes"], "rev-vdW-DF2": ["thins or decomposes", "thins or decomposes", "thins or decomposes"], "optB88-vdW": ["thins or decomposes", "thins or decomposes", "thins or decomposes"]}, "SiO₂": {"r²SCAN+rVV10": ["stays", "is thinned by heat", "is thinned by heat"], "rev-vdW-DF2": ["stays", "is thinned by heat", "is thinned by heat"], "optB88-vdW": ["stays", "is thinned by heat", "is thinned by heat"], "HSE06-D3(BJ)": ["stays", "is thinned by heat", "is thinned by heat"], "ωB97M-V": ["stays", "is thinned by heat", "is thinned by heat"]}}, "log10_of_the_precursor's_uptake_on_TiSi₂(001)_over_that_on_SiO₂": {"without the inhibitor": {"r²SCAN+rVV10": [1.0, 1.8, 2.2], "rev-vdW-DF2": [2.0, 2.5, 2.8], "optB88-vdW": [0.0, 0.4, 1.0], "spread": [2.0, 2.1, 1.8]}}, "at_400_C": {"the inhibitor": "By r²SCAN+rVV10, on TiSi₂(001) the inhibitor thins or decomposes, and on SiO₂ it is thinned by heat. On TiSi₂(001) the layer's form lasts only if the H that it loses is carried off. On TiSi₂(001) heat breaks up a better-held molecule of the layer in very roughly 10^-6 s (C₅H₁₄NSi* → CH₂* + C₄H₁₂NSi*, +0.4 eV), though its fragments may rejoin. What that leaves can differ from the calculated gap. On SiO₂ the inhibitor's own barrier is rough, as its top is no saddle. On SiO₂ heat removes a better-held molecule of the layer in very roughly 10^-2 s (C₃H₉OSi* + H* → C₃H₁₀OSi, +2.2 eV), but that uses up the acidic H, and so only thins it. What that leaves can differ from the calculated gap.", "without the inhibitor": "By r²SCAN+rVV10, on TiSi₂(001) the precursor binds by 7.5 eV and stays, and is assumed to be taken up at every collision, which is an upper limit, as any barrier on its way in is left out. On SiO₂ the precursor is taken up by reacting (O–H* + MoCl₅ → O–MoCl₄* + HCl), at about 10^2 s⁻¹. On SiO₂ that reaction may have an easier way than the one that is given, so the rate may be too low. Its calculated uptake is at least tenfold faster on TiSi₂(001) by r²SCAN+rVV10 and rev-vdW-DF2, but within tenfold on the two by optB88-vdW. It's over 1 s⁻¹ on both by all 3 methods."}}}